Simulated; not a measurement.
{"formula": "CrAmO3", "space_group": "Pnma", "property": "effective masses", "method": {"name": "r²SCAN+U without spin–orbit coupling or phonons, as the bare bands' conductivity masses, averaged over each edge's carriers at 300 K", "program": "The DFT code and BoltzTraP2 26.3.1"}, "notes": ["A carrier's mass is the harmonic mean over directions.", "The distance to the next band is the least at one k-point, among the states within 0.1 eV of the edge.", "The masses are averaged over magnetic domains.", "A density-of-states mass is that of one band with both spins which would hold as many carriers.", "The moments are held in their order, which a real crystal may have lost at 300 K. Another order, even of nearly the same energy, can halve or double a heavy mass.", "These masses can depend strongly on the U, and with the same U two codes differed by a quarter in one of our tests. Real carriers in such a crystal may hop as small polarons, which are left out.", "In reality an actinide's 5f bands are much changed by spin–orbit coupling and by correlation, which are left out, so the figures for any edge that is made of them are only a rough guide.", "Coordinates of k are in the reciprocal axes of the conventional cell.", "The remaining notes are on the crystal's structure and ground state.", "Nearly all the compounds of Am from which the hull is built are copies of like elements' compounds, so a missing competing phase is likelier than usual.", "A partly filled 5f shell has several states in r²SCAN, and a calculation can end in one that is up to 0.1 eV per atom above the lowest, with another gap and another ranking of the magnetic orders. In our tests against measurement, r²SCAN bound trivalent americium too weakly, by about 0.8 eV for each Am atom, and tetravalent by 0.4. So it can make americium divalent where it really isn't.", "The ground state's moments on americium are the spins alone, without the orbital moments that spin–orbit coupling brings. In trivalent americium, the usual kind, the orbital moment cancels the spin, so americium may really have no moment.", "r²SCAN puts the filled 5f levels of americium too high and the empty ones too low, so the real gap may be much wider than r²SCAN's, as it was by 1.5 to 2 eV in our tests of three dioxides.", "r²SCAN+U can choose the wrong magnetic order, or give one to a crystal that really has none."], "caution": "Some of these results are doubtful; see the notes after them.", "values": {"electron_mass_mₑ": 6.0, "electron_masses_by_direction_mₑ": {"along c": 4.9, "along a": 6.7, "along b": 6.8}, "electron_density_of_states_mass_mₑ": 5.7, "effective_density_of_conduction_states_at_300_K_per_cm3": 3.5e+20, "conduction_bottom_at": "zone-boundary point k = (0.5, 0, 0.5)", "distance_to_the_next_conduction_band_of_its_spin_eV": 0.0, "distance_to_the_conduction_bottom_of_the_other_spin_eV": 1.52, "hole_mass_mₑ": 3.4, "hole_masses_by_direction_mₑ": {"along b": 1.6, "along a": 7.2, "along c": 8.2}, "hole_density_of_states_mass_mₑ": 2.7, "effective_density_of_valence_states_at_300_K_per_cm3": 1.1e+20, "valence_top_at": "Γ", "distance_to_the_next_valence_band_of_its_spin_eV": 0.07, "distance_to_the_valence_top_of_the_other_spin_eV": 1.13}, "structure": {"cell": {"a": 5.451, "b": 7.746, "c": 5.413}, "sites": [["Cr", "4a", 0, 0, 0], ["Am", "4c", 0.035, 0.25, 0.4986], ["O", "4c", 0.4841, 0.25, 0.5674], ["O", "8d", 0.1948, 0.5321, 0.6945]], "relaxed_in": "r²SCAN+U (U = 1 eV on Cr)", "starting_structure": "a guess, made by putting other elements into another crystal's structure, with its cell estimated from like compounds, by learned potentials and a fit to DFT's volumes"}, "ground_state": {"method": "r²SCAN+U", "program": "dft", "energy_above_hull_meV_per_atom": 0, "magnetic_order": "ferrimagnetic"}, "notes_on_the_results": {"notes": ["Two bands of one spin meet at the conduction bottom, to within 5 meV.", "HSE06 puts the valence top at zone-boundary point k = (0.5, 0, 0.5), so the holes' masses may differ from these.", "The gap of these bands, 0.31 eV, is well under HSE06's, 2.81, so their edges may be other states than the real ones, or have other shapes.", "The real crystal may be a metal, without these band edges."], "on_the_method": {"known_error": "We have no test on magnets or on bands as narrow as its electrons' and holes', whose masses depend strongly on the functional and the U, and whose real carriers often hop as small polarons."}}, "run_times": {"this_property": ["r²SCAN+U single point with band energies, 6 runs (20 atoms, 200 k-points, spin-polarised): from 63 s (bands at 74 k-points) to 3.2 min (bands at 320 k-points) on 16 vCPUs (Intel Xeon), summing to 14 min.", "BoltzTraP2, band interpolation and Boltzmann transport (20 atoms, 12 bands, 557 irreducible k-points): 8 s on 4 vCPUs (Intel Xeon).", "Together these used 3.7 vCPU-hours."]}}